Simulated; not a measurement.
{"formula": "Mg2SnN", "space_group": "R-3m", "property": "plasma frequency and Fermi velocity", "method": {"name": "r²SCAN", "program": "The DFT code and BoltzTraP2 26.3.1", "known_error": "In our tests on 28 metals, its plasma frequencies missed the measured ones by 13% in the median and were mostly too high, most of all in the magnets Fe and FeSn, at 1.7 and 2.6 times the measured."}, "notes": ["BoltzTraP2 interpolated the bands from 968 irreducible k-points. The sums over the Fermi surface are at 300 K, without spin–orbit coupling. The plasma frequency is Drude's, unscreened. All electrons are taken to have one mean free path λ, which isn't calculated. Correlations that make electrons heavier are left out."], "structure": {"cell": {"a": 3.229, "c": 22.382}, "sites": [["Mg", "6c", 0, 0, 0.2121], ["Sn", "3a", 0, 0, 0], ["N", "3b", 0, 0, 0.5]], "relaxed_in": "r²SCAN", "starting_structure": "a calculated one from the Alexandria database"}, "values": {"plasma_frequency_eV": 5.94, "rms_fermi_velocity_1e5_m_per_s": 9.43, "resistivity_times_mean_free_path_1e-16_ohm_m2": 15.6, "lowest_plasma_frequency_eV": 2.41, "highest_plasma_frequency_eV": 7.07, "resistivity_times_mean_free_path_along_best_axis_1e-16_ohm_m2": 11.8, "resistivity_times_mean_free_path_along_worst_axis_1e-16_ohm_m2": 43.4}, "ground_state": {"method": "r²SCAN", "program": "dft", "energy_above_hull_meV_per_atom": 57, "magnetic_order": "none"}, "notes_on_the_results": {"notes": ["The plasma frequency is 7.07 eV in the ab plane and 2.41 along c, with a root mean square of 5.94. On their own k-mesh, these sums have 0.26 states per eV and atom at the Fermi level.", "The resistivity times λ is 11.8 × 10⁻¹⁶ Ω m² in the ab plane and 43.4 along c, with a harmonic mean of 15.6."]}, "run_times": {"this_property": ["r²SCAN single point with band energies, 4 runs (4 atoms, 722 k-points): from 9 s (bands at 132 k-points) to 26 s (bands at 320 k-points) on 4 vCPUs, summing to 58 s.", "r²SCAN single point with band energies (4 atoms, 722 k-points, bands at 968 k-points): 7 s on 16 vCPUs (Intel Xeon).", "BoltzTraP2, band interpolation and Boltzmann transport, 3 runs (4 atoms, 3 bands): from 8 s (132 irreducible k-points) to 14 s (968 irreducible k-points) on 4 vCPUs (AMD EPYC), summing to 30 s.", "Together these used 7.7 vCPU-minutes."]}}